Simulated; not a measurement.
{"formula": "Mn2RhPt", "space_group": "P4/mmm", "property": "Bader charges", "method": {"name": "r²SCAN, with Bader's analysis of the density", "program": "our DFT code", "known_error": "In our tests on over 100 crystals, our DFT code's and VASP's mean charges of an element differed by 0.01 e in the median, and by about 0.3 e at most, in perchlorates, where our DFT code's match a calculation with all the electrons."}, "notes": ["A Bader charge is not an oxidation state: in a salt it's usually smaller, and in an alloy it also counts how the atoms share the space.", "Our own script averages the atoms' charges, and gives any maximum of the density on a bond between two like atoms of a non-metal or metalloid to those atoms.", "Electrons between the atoms, as in an electride, count as an atom's unless the density has a maximum there.", "The values leave out spin–orbit coupling.", "The remaining notes are on the crystal's structure and ground state.", "r²SCAN can give a metal moments that are too large, or that the real one lacks, and can choose the wrong order.", "r²SCAN's large moments on Mn made several metals' volumes over 5% too large in our tests."], "caution": "The crystal's structure or ground state is in some doubt; see the notes after the results.", "values": {"mean_charges_e": {"Mn": 0.86, "Rh": -0.61, "Pt": -1.1}, "mean_basin_volumes_Å3": {"Mn": 10.4, "Rh": 16.7, "Pt": 19.3}}, "structure": {"cell": {"a": 3.955, "c": 3.633}, "sites": [["Mn", "2e", 0, 0.5, 0.5], ["Rh", "1a", 0, 0, 0], ["Pt", "1c", 0.5, 0.5, 0]], "relaxed_in": "r²SCAN", "starting_structure": "a calculated one from the Open Quantum Materials Database"}, "ground_state": {"method": "r²SCAN", "program": "our DFT code", "energy_above_hull_meV_per_atom": 1, "magnetic_order": "antiferromagnetic"}, "notes_on_the_results": {"notes": ["The remaining notes are on the crystal's structure and ground state.", "The crystal's relaxation moved far from the starting structure."]}, "run_times": {"this_property": ["Our DFT code, r²SCAN single point with Bader charges (4 atoms, 3,600 k-points, spin-polarised): 33 s on 16 vCPUs (AMD EPYC)."]}}